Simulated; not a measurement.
{"formula": "RuAsTe", "space_group": "P2_1", "property": "electric field gradients and quadrupole couplings", "method": {"name": "r²SCAN", "program": "dft", "known_error": "In our tests on 74 crystals, 83 quadrupole couplings of various elements lay typically 10% from the measured ones, and within 25% four times in five, though small ones can be far off."}, "notes": ["The gradients are for atoms at rest. Vzz is the tensor's principal value of largest size. A coupling is the size of eQVzz/h, for the isotope's tabulated quadrupole moment Q (Stone, IAEA, INDC(NDS)-0833, 2021). A site's number counts its element's sites in the structure's order.", "Spin–orbit coupling is left out, which can move the gradients at and beside Te. In our tests it moved some heavy elements' by next to nothing, and Bi's in Bi₂Se₃ by over half."], "caution": "Some of these results are doubtful; see the notes after them.", "structure": {"cell": {"a": 6.37, "b": 6.333, "c": 6.458, "beta": 113.32}, "sites": [["Ru", "2a", 0.2182, 0, 0.4665], ["Ru", "2a", 0.2312, 0.4988, 0.9495], ["As", "2a", 0.1501, 0.3526, 0.5772], ["As", "2a", 0.3534, 0.8596, 0.8699], ["Te", "2a", 0.1607, 0.1251, 0.0689], ["Te", "2a", 0.3476, 0.621, 0.3788]], "relaxed_in": "r²SCAN", "starting_structure": "a calculated one from the Alexandria database"}, "values": {"sites": {"Ru1": {"Vzz_1e21_V_per_m2": -5.91, "asymmetry": 0.84, "isotope": "101Ru", "quadrupole_coupling_size_MHz": 65.7, "highest_NQR_line_MHz": 17.8}, "Ru2": {"Vzz_1e21_V_per_m2": -6.92, "asymmetry": 0.65, "isotope": "101Ru", "quadrupole_coupling_size_MHz": 76.9, "highest_NQR_line_MHz": 21.6}, "As1": {"Vzz_1e21_V_per_m2": -19.4, "asymmetry": 0.83, "Vzz_axis": "at 16° to its shortest bond (to Ru)", "isotope": "75As", "quadrupole_coupling_size_MHz": 146, "highest_NQR_line_MHz": 81.1}, "As2": {"Vzz_1e21_V_per_m2": 20.9, "asymmetry": 0.28, "Vzz_axis": "towards a neighbouring Te", "isotope": "75As", "quadrupole_coupling_size_MHz": 157, "highest_NQR_line_MHz": 79.8}, "Te1": {"Vzz_1e21_V_per_m2": -19.0, "asymmetry": 0.2}, "Te2": {"Vzz_1e21_V_per_m2": 13.8, "asymmetry": 0.43}}}, "ground_state": {"method": "r²SCAN", "program": "dft", "energy_above_hull_meV_per_atom": 82, "magnetic_order": "none"}, "notes_on_the_results": {"notes": ["By Löwdin's projections, As1's p orbital along the axis of Vzz holds 1.27 electrons, and the two across it 1.06 each on average; As2's p orbital along the axis of Vzz holds 0.97 electrons, and the two across it 1.24 each on average. These counts move charge from anions to cations, so they compare only between sites with like neighbours, and to about 0.03 electron. In our tests such counts followed large changes of a gradient, but not always those of about 10%.", "Where the asymmetry is near 1, Vzz's sign and axis say little.", "The remaining notes are on the crystal's structure and ground state.", "The crystal lies 82 meV per atom above another structure of this formula, one from the Materials Project in space group P2_1/c.", "Without spin–orbit coupling, a narrow gap in r²SCAN of a compound of Sb, Te, Hg or Tl can be too wide as well as too narrow."]}, "run_times": {"this_property": ["r²SCAN single point with electric field gradients (12 atoms, 180 k-points): 96 s on 4 vCPUs (Intel Xeon).", "r²SCAN single point (12 atoms, 180 k-points): 2.3 min on 4 vCPUs (Intel Xeon).", "Together these used 15 vCPU-minutes."]}}